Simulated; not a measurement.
{"formula": "V12WAl3", "space_group": "Pmmm", "property": "Bader charges", "method": {"name": "r²SCAN, with Bader's analysis of the density", "program": "our DFT code", "known_error": "In our tests on over 100 crystals, our DFT code's and VASP's mean charges of an element differed by 0.01 e in the median, and by about 0.3 e at most, in perchlorates, where our DFT code's match a calculation with all the electrons."}, "notes": ["Sites are numbered by element in the order of the structure's list, and are given only where an element's atoms differ by 0.05 e or more.", "A Bader charge is not an oxidation state: in a salt it's usually smaller, and in an alloy it also counts how the atoms share the space.", "Our own script averages the atoms' charges, and gives any maximum of the density on a bond between two like atoms of a non-metal or metalloid to those atoms.", "Electrons between the atoms, as in an electride, count as an atom's unless the density has a maximum there.", "The values leave out spin–orbit coupling."], "caution": "The crystal's structure or ground state is in some doubt; see the notes after the results.", "structure": {"cell": {"a": 4.777, "b": 4.844, "c": 9.524}, "sites": [["V", "2i", 0.253, 0, 0], ["V", "2j", 0.2634, 0, 0.5], ["V", "2r", 0, 0.5, 0.1269], ["V", "2r", 0, 0.5, 0.3761], ["V", "4v", 0.5, 0.2524, 0.2501], ["W", "1f", 0.5, 0.5, 0], ["Al", "1h", 0.5, 0.5, 0.5], ["Al", "2q", 0, 0, 0.251]], "relaxed_in": "r²SCAN", "starting_structure": "a calculated one from the Alexandria database"}, "values": {"mean_charges_e": {"V": 0.24, "W": -1.72, "Al": -0.39}, "charges_of_unlike_sites_e": {"V1": 0.34, "V2": 0.12, "V3": 0.36, "V4": 0.1, "V5": 0.26, "Al1": -0.3, "Al2": -0.44}, "mean_basin_volumes_Å3": {"V": 12.8, "W": 22.0, "Al": 14.8}}, "ground_state": {"method": "r²SCAN", "program": "our DFT code", "energy_above_hull_meV_per_atom": 84, "magnetic_order": "antiferromagnetic", "kind_of_order_is_decided_in_this_method": false}, "notes_on_the_results": {"notes": ["The remaining notes are on the crystal's structure and ground state.", "The magnetic order is undecided, since the lowest states are too close to rank with confidence. Only some starts reach its moments, and DFT often gives such a metal moments that the real one lacks, so this one's may not be real."]}, "run_times": {"this_property": ["Our DFT code, r²SCAN single point with Bader charges (32 atoms, 243 k-points, spin-polarised): 3.3 min on 16 vCPUs (AMD EPYC)."]}}